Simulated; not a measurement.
{"formula": "Tl2PbZrTe4", "space_group": "C2/c", "property": "electric field gradients and quadrupole couplings", "method": {"name": "r²SCAN+rVV10", "program": "dft", "known_error": "In our tests on 74 crystals, 83 quadrupole couplings of various elements lay typically 10% from the measured ones, and within 25% four times in five, though small ones can be far off."}, "notes": ["The gradients are for atoms at rest. Vzz is the tensor's principal value of largest size. A coupling is the size of eQVzz/h, for the isotope's tabulated quadrupole moment Q (Stone, IAEA, INDC(NDS)-0833, 2021). A site's number counts its element's sites in the structure's order.", "Spin–orbit coupling is left out, which can move the gradients at and beside Tl, Pb and Te. In our tests it moved some heavy elements' by next to nothing, and Bi's in Bi₂Se₃ by over half.", "We haven't compared a gradient at Tl and Pb with measurement, so the known error doesn't cover it.", "The remaining notes are on the crystal's structure and ground state.", "The ground state's two gaps alone don't show whether spin–orbit coupling has inverted the bands.", "Without spin–orbit coupling, the gap in r²SCAN+rVV10 of a compound of Pb, Bi or Po can be far wider than the real one, as it is in PbTe and Bi₂Te₃.", "With spin–orbit coupling a gap in r²SCAN+rVV10 is usually too narrow, unless the bands are inverted, so it needn't be nearer the real one than the gap without."], "caution": "Some of these results are doubtful; see the notes after them.", "values": {"sites": {"Tl": {"Vzz_1e21_V_per_m2": -3.14, "asymmetry": 0.76}, "Pb": {"Vzz_1e21_V_per_m2": -5.05, "asymmetry": 0.24}, "Zr": {"Vzz_1e21_V_per_m2": -0.84, "asymmetry": 0.99, "isotope": "91Zr", "quadrupole_coupling_size_MHz": 3.58, "highest_NQR_line_MHz": 0.95}, "Te1": {"Vzz_1e21_V_per_m2": 8.78, "asymmetry": 0.41}, "Te2": {"Vzz_1e21_V_per_m2": -9.99, "asymmetry": 0.51}}}, "structure": {"cell": {"a": 16.651, "b": 8.986, "c": 7.533, "beta": 108.89}, "sites": [["Tl", "8f", 0.2475, 0.1263, 0.2312], ["Pb", "4e", 0, 0.8777, 0.25], ["Zr", "4e", 0, 0.3744, 0.25], ["Te", "8f", 0.1044, 0.3936, 0.0026], ["Te", "8f", 0.1119, 0.1483, 0.4738]], "relaxed_in": "r²SCAN+rVV10", "starting_structure": "a guess, made by putting other elements into another crystal's structure, and relaxing or resizing it with learned potentials"}, "ground_state": {"method": "r²SCAN+rVV10", "program": "dft", "energy_above_hull_meV_per_atom": 0, "magnetic_order": "none"}, "notes_on_the_results": {"notes": ["Where the asymmetry is near 1, Vzz's sign and axis say little."]}, "run_times": {"this_property": ["r²SCAN+rVV10 single point with electric field gradients (16 atoms, 75 k-points): 12 s on 16 vCPUs (Intel Xeon)."]}}